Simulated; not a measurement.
{"formula": "ScTiAu4Al2", "space_group": "P4/mmm", "property": "Mössbauer parameters", "of": {"nucleus": "197Au"}, "method": {"name": "r²SCAN", "program": "dft", "known_error": "Those of linear gold(I) were 11 to 38% too small, and those of square-planar gold(III) up to 1.9 mm/s off, most of all where the measured one is near zero."}, "notes": ["Spin–orbit coupling is left out, which can move the gradients at and beside Au. In our tests it moved some heavy elements' by next to nothing, and Bi's in Bi₂Se₃ by over half.", "Where the asymmetry is near 1, the signs and Vzz's axis say little.", "The line was fitted to shifts from −1.47 to +2.45 mm/s, so one outside that range may be further off."], "values": {"sites": {"Au": {"isomer_shift_mm_per_s": null, "quadrupole_splitting_mm_per_s": 0.23, "Vzz_1e21_V_per_m2": 1.96, "asymmetry": 0.88, "Vzz_axis": "at right angles to c"}}}, "structure": {"cell": {"a": 4.57, "c": 6.512}, "sites": [["Sc", "1a", 0, 0, 0], ["Ti", "1d", 0.5, 0.5, 0.5], ["Au", "4i", 0, 0.5, 0.2595], ["Al", "1b", 0, 0, 0.5], ["Al", "1c", 0.5, 0.5, 0]], "relaxed_in": "r²SCAN", "starting_structure": "a calculated one from the Open Quantum Materials Database"}, "ground_state": {"method": "r²SCAN", "program": "dft", "energy_above_hull_meV_per_atom": 41, "magnetic_order": "none"}, "notes_on_the_results": {"notes": ["The parameters are for atoms at rest. Velocities are for the γ ray of 77.3 keV. The splitting has the sign of eQVzz, for the ground level's tabulated quadrupole moment Q of +547 mb (Stone, IAEA, INDC(NDS)-0833, 2021).", "At Au the isomer shift comes out as +4.28 mm/s.", "By Löwdin's projections in the DFT code, Au's d orbitals hold 9.60 electrons, and dxy + dx²−y² − (dxz + dyz)/2 − dz² is −0.01, with z along the axis of Vzz. These counts move charge from anions to cations, so they compare only between sites with like neighbours, and to about 0.03 electron. A positive imbalance makes Vzz more positive, but uneven p orbitals, which aren't counted, often outweigh it.", "The isomer shift is against a source in Pt, from the density at the nucleus by a straight line that is fitted to the measured shifts of 12 sites. It misses those by nearly a fifth of their range, so the shift isn't given as a value."]}, "run_times": {"this_property": ["r²SCAN single point with electric field gradients (8 atoms, 2,916 k-points): 95 s on 4 vCPUs (Intel Xeon).", "r²SCAN single point with electric field gradients on a coarser k-mesh as a check (8 atoms, 1,372 k-points): 40 s on 4 vCPUs (Intel Xeon).", "r²SCAN single point (8 atoms, 640 k-points): 18 s on 4 vCPUs (AMD EPYC).", "Together these used 10 vCPU-minutes."]}}